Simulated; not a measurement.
{"material": "amorphous SiO₂/largely crystalline HfO₂ with an oxide layer of 50% Eu and 50% La", "family": "dipole layers between amorphous silica and largely crystalline hafnia", "design": {"dopant": "La", "codopant": "Eu", "share": 50}, "added_cations_1e14_per_cm2": {"Eu": 3.63, "La": 3.63}, "method": "Learned potentials made this structure. NEP89 quenched the two films, and PET-MAD relaxed them, and then, with every mass set to 25 u, melted the middle of the stack at 5000 K, held it at 3200 K for 4.5 ps, cooled it to 1400 K in 9 ps and then to 100 K, and relaxed it. r²SCAN in VASP at 420 eV (PAW, Γ point, dipole correction) then relaxed it for up to 12 steps, towards 0.12 eV/Å. Atoms tagged 0 stayed where the potentials put them, and those tagged 2 moved as one body. A threshold shift is the vacuum step of a blank, which is the same stack with a layer of HfO₂, less this stack's. The learned potential is poor for open 4f shells, so it melted Y in place of Eu, and only the DFT relaxation tells the two apart. There Eu is trivalent, with its 4f electrons held in the core, so their levels are left out of the gap. Our DFT code has no PAW file of Eu, Gd or Yb with 4f in the core, so VASP calculated these cells. The undoped ones are our DFT code's.", "check_against_measurements": "This method missed its check: for six elements, differences between mean shifts were 0.32 V off, where 0.25 was allowed and predicting no change gives 0.44. That supports a large change's direction, and not its size. The other quantities are unchecked. No measured shift was compared for Eu.", "limits": "There is no silicon channel, gate metal or fixed charge, and the layer was put at the interface by hand. The potentials have no explicit long-range electrostatics. PET-MAD's energies favour large dipoles more than r²SCAN's do, so it probably exaggerates differences between layers. The slab's free faces can set its gap. The melt's height is fixed by an assumed volume for each oxide, which the added thickness mostly repeats.", "note": "This is one small glass. Its step scatters from glass to glass by 0.6 to 1.2 V, depending on the layer, so only the mean of many is a prediction. A state's shares are of its weight inside VASP's PAW spheres, and another division would give other shares.", "zero_of_the_shifts": "The blank only adds HfO₂ to HfO₂, which should shift nothing, yet its vacuum step lies 0.26 ± 0.05 V from that of the stack with no layer, for an unknown cause. So the zero of these shifts is unsure by about that much, and those from the blank were mostly more negative than the measured ones.", "threshold_shift_of_all_cells_V": {"mean": -0.536, "standard_error": 0.068, "cells": 127, "mean_from_the_stack_with_no_layer": -0.275}, "r2SCAN": {"vacuum_step_hafnia_less_silica_eV": -1.377, "slab_gap_eV": 3.804, "highest_filled_state_shares": {"O": 0.91, "Si": 0.0, "Hf": 0.05, "Eu": 0.04, "La": 0.0}, "lowest_empty_state_shares": {"O": 0.14, "Si": 0.0, "Hf": 0.86, "Eu": 0.0, "La": 0.0}, "threshold_shift_V": -0.283, "largest_force_left_eV_per_angstrom": 0.336, "dopants": {"Eu": {"effective_coordination_number": 5.64, "oxygen_bond_angstrom": 2.319, "share_of_its_oxygens_on_Si": 0.24, "share_of_its_oxygens_on_Hf": 0.76}, "La": {"effective_coordination_number": 4.81, "oxygen_bond_angstrom": 2.388, "share_of_its_oxygens_on_Si": 0.47, "share_of_its_oxygens_on_Hf": 0.53}}, "Si_O_Si_bridges": 43, "oxygens_on_one_Si": 10, "O_O_bonds": 0}, "structure_from_the_learned_potentials": {"cell_angstrom": [10.5, 10.5, 29.0], "elements": "O O O O O O Si O O O O Si O Si O O O O O O Si Si O O O Si O O Si Si O O Si O O O Si Si O O O Si O Si O Si O O O O O Si Si Si O O Si Si O Si O Si O Si O O O Si O O O Si O Hf Hf O O Hf O Hf Hf O O Hf O O Hf O O O O O Hf Hf Hf O O O O O O Hf O Hf O O O Hf O Hf O Hf Hf Hf O O Hf O O O O O O Hf O O O O O O O O Hf O O O Hf Hf O O Hf Hf O O Eu O Eu O O O O O La O O O O Eu Eu La O O La La", "tags": "01110010100100101010101110010100001011001011010001100111001001001101110112221122112222222111111122212222122211122111112121111222112112212122211111111111111111111111", "positions_angstrom": [[5.513, 0.102, 5.491], [9.583, 0.618, 9.729], [1.371, 7.873, 10.938], [6.197, 7.221, 10.537], [1.048, 9.253, 6.254], [4.401, 6.578, 8.379], [4.344, 3.275, 9.593], [0.268, 1.223, 5.45], [5.458, 0.511, 12.532], [9.171, 1.807, 7.436], [7.974, 6.078, 5.322], [1.771, 0.789, 11.734], [6.774, 4.021, 6.3], [9.333, 6.546, 8.063], [8.186, 0.425, 12.138], [2.059, 8.61, 8.568], [9.478, 8.87, 11.143], [5.366, 3.629, 8.382], [9.567, 6.742, 9.64], [2.837, 3.448, 8.941], [5.122, 7.675, 9.381], [8.251, 4.642, 6.1], [4.556, 4.273, 10.874], [7.553, 7.35, 13.121], [4.978, 3.44, 13.504], [6.03, 10.327, 8.505], [4.247, 4.987, 6.337], [6.463, 0.226, 10.005], [10.263, 1.562, 8.588], [2.389, 8.802, 10.065], [8.074, 7.434, 7.509], [4.642, 2.486, 6.083], [9.298, 1.867, 5.816], [9.106, 3.44, 5.378], [0.217, 0.53, 12.084], [2.879, 0.58, 5.99], [5.852, 1.239, 11.154], [0.943, 5.339, 12.446], [4.71, 0.629, 7.964], [7.489, 8.835, 5.395], [1.984, 2.308, 11.251], [4.408, 0.924, 6.374], [1.972, 6.229, 13.348], [8.0, 6.642, 14.608], [7.22, 0.104, 7.451], [5.615, 3.888, 12.078], [5.75, 8.758, 8.268], [9.016, 5.047, 7.49], [2.831, 7.26, 6.434], [10.186, 6.364, 12.086], [2.224, 10.316, 10.513], [1.318, 0.357, 6.37], [1.547, 7.996, 7.161], [1.622, 3.411, 10.099], [0.38, 4.149, 13.35], [1.443, 4.787, 10.949], [7.268, 7.373, 6.075], [4.265, 6.544, 6.757], [4.993, 7.295, 12.938], [5.257, 3.793, 6.769], [1.049, 0.831, 7.907], [6.291, 6.803, 12.164], [5.643, 7.14, 6.115], [7.098, 10.354, 5.84], [4.554, 1.823, 10.306], [3.92, 8.33, 10.336], [0.276, 7.023, 7.443], [9.423, 0.008, 11.233], [6.543, 5.203, 12.205], [0.283, 2.935, 9.309], [8.124, 0.929, 5.178], [10.234, 7.469, 10.928], [9.415, 9.76, 20.102], [0.377, 1.781, 23.392], [0.378, 7.036, 23.39], [5.63, 2.934, 23.813], [2.395, 7.298, 19.252], [0.666, 8.362, 19.329], [9.131, 8.186, 23.814], [9.128, 9.621, 22.286], [8.786, 1.557, 16.823], [4.71, 8.795, 17.495], [2.123, 8.184, 23.816], [7.377, 7.037, 23.395], [7.377, 0.532, 21.805], [3.877, 0.532, 21.803], [2.128, 4.37, 22.293], [5.628, 8.185, 23.822], [9.128, 5.743, 23.763], [5.566, 4.148, 20.18], [0.047, 3.073, 18.894], [7.477, 8.292, 18.845], [5.172, 0.33, 16.98], [6.029, 7.249, 17.517], [7.281, 3.318, 19.365], [8.86, 4.537, 20.188], [7.381, 3.258, 21.998], [3.878, 5.783, 21.808], [0.381, 5.774, 21.81], [0.684, 8.531, 17.398], [0.379, 3.249, 22.001], [3.877, 7.034, 23.394], [5.625, 0.494, 23.76], [2.127, 9.619, 22.285], [0.205, 0.688, 17.811], [0.378, 8.498, 21.991], [2.13, 5.741, 23.764], [5.629, 4.374, 22.289], [3.677, 3.281, 18.328], [4.006, 2.032, 19.796], [9.5, 7.061, 14.975], [5.627, 9.622, 22.29], [9.131, 4.372, 22.292], [7.387, 10.372, 19.512], [6.962, 7.283, 15.703], [2.097, 4.526, 20.257], [0.378, 4.936, 19.424], [9.505, 10.485, 15.511], [2.126, 2.931, 23.821], [1.796, 8.636, 14.996], [3.878, 3.257, 22.004], [7.695, 1.816, 15.052], [6.064, 1.645, 19.549], [3.927, 8.834, 19.409], [5.148, 7.151, 19.471], [9.127, 0.491, 23.758], [3.879, 8.505, 22.005], [0.377, 0.525, 21.806], [4.749, 5.777, 17.076], [3.908, 0.371, 18.593], [7.377, 5.784, 21.81], [8.58, 1.603, 19.322], [7.87, 6.617, 19.868], [9.128, 2.933, 23.818], [5.626, 5.743, 23.763], [5.142, 10.177, 15.086], [7.378, 1.788, 23.387], [0.138, 1.209, 19.774], [7.377, 8.506, 22.004], [2.126, 0.489, 23.757], [3.877, 1.784, 23.389], [0.868, 10.099, 16.063], [2.014, 9.62, 20.169], [7.193, 5.607, 18.397], [4.093, 1.414, 14.162], [6.602, 2.674, 11.531], [3.825, 5.415, 19.19], [10.089, 2.845, 16.028], [1.23, 5.061, 17.605], [7.129, 0.154, 17.467], [5.622, 9.641, 20.252], [7.437, 3.084, 17.423], [3.085, 8.335, 13.159], [9.855, 6.82, 19.482], [4.819, 2.103, 16.134], [2.598, 0.325, 13.012], [2.02, 1.768, 19.774], [9.123, 3.272, 14.16], [1.658, 2.684, 17.389], [5.909, 4.079, 15.912], [7.855, 5.004, 14.649], [2.194, 1.081, 15.871], [7.377, 10.119, 14.114], [0.994, 6.567, 15.734]]}, "structure_after_r2SCAN": {"cell_angstrom": [10.5, 10.5, 29.0], "elements": "O O O O O O Si O O O O Si O Si O O O O O O Si Si O O O Si O O Si Si O O Si O O O Si Si O O O Si O Si O Si O O O O O Si Si Si O O Si Si O Si O Si O Si O O O Si O O O Si O Hf Hf O O Hf O Hf Hf O O Hf O O Hf O O O O O Hf Hf Hf O O O O O O Hf O Hf O O O Hf O Hf O Hf Hf Hf O O Hf O O O O O O Hf O O O O O O O O Hf O O O Hf Hf O O Hf Hf O O Eu O Eu O O O O O La O O O O Eu Eu La O O La La", "tags": "01110010100100101010101110010100001011001011010001100111001001001101110112221122112222222111111122212222122211122111112121111222112112212122211111111111111111111111", "positions_angstrom": [[5.513, 0.102, 5.491], [9.551, 0.607, 9.693], [1.336, 7.977, 10.957], [6.205, 7.252, 10.445], [1.048, 9.253, 6.254], [4.401, 6.578, 8.379], [4.34, 3.27, 9.572], [0.268, 1.223, 5.45], [5.463, 0.483, 12.449], [9.171, 1.807, 7.436], [7.974, 6.078, 5.322], [1.752, 0.778, 11.613], [6.774, 4.021, 6.3], [9.333, 6.546, 8.063], [8.178, 0.62, 12.098], [2.059, 8.61, 8.568], [9.428, 8.934, 11.209], [5.366, 3.629, 8.382], [9.565, 6.83, 9.634], [2.837, 3.448, 8.941], [5.085, 7.705, 9.361], [8.251, 4.642, 6.1], [4.54, 4.289, 10.825], [7.531, 7.33, 12.95], [4.982, 3.502, 13.394], [6.03, 10.327, 8.505], [4.247, 4.987, 6.337], [6.506, 0.229, 9.983], [10.263, 1.562, 8.588], [2.365, 8.863, 10.058], [8.074, 7.434, 7.509], [4.642, 2.486, 6.083], [9.298, 1.867, 5.816], [9.106, 3.44, 5.378], [0.194, 0.664, 12.024], [2.879, 0.58, 5.99], [5.898, 1.243, 11.111], [0.915, 5.323, 12.383], [4.71, 0.629, 7.964], [7.489, 8.835, 5.395], [2.047, 2.335, 11.274], [4.408, 0.924, 6.374], [1.988, 6.141, 13.286], [7.886, 6.543, 14.42], [7.22, 0.104, 7.451], [5.64, 3.916, 11.979], [5.75, 8.758, 8.268], [9.016, 5.047, 7.49], [2.831, 7.26, 6.434], [10.187, 6.393, 12.061], [2.115, 10.413, 10.305], [1.318, 0.357, 6.37], [1.547, 7.996, 7.161], [1.635, 3.412, 10.097], [0.287, 4.126, 13.235], [1.428, 4.808, 10.885], [7.268, 7.373, 6.075], [4.265, 6.544, 6.757], [4.967, 7.042, 12.811], [5.257, 3.793, 6.769], [1.049, 0.831, 7.907], [6.304, 6.737, 12.011], [5.643, 7.14, 6.115], [7.098, 10.354, 5.84], [4.582, 1.827, 10.288], [3.908, 8.402, 10.326], [0.276, 7.023, 7.443], [9.395, 0.074, 11.222], [6.668, 5.156, 11.956], [0.283, 2.909, 9.347], [8.124, 0.929, 5.178], [10.211, 7.544, 10.949], [9.114, 9.534, 19.703], [0.033, 1.591, 22.98], [0.033, 6.846, 22.978], [5.286, 2.744, 23.401], [2.08, 7.198, 18.884], [0.312, 8.18, 18.993], [8.787, 7.995, 23.403], [8.784, 9.43, 21.874], [8.584, 1.497, 16.447], [4.414, 8.712, 17.154], [1.778, 7.993, 23.404], [7.033, 6.847, 22.983], [7.032, 0.341, 21.393], [3.532, 0.341, 21.391], [1.783, 4.18, 21.881], [5.284, 7.995, 23.41], [8.784, 5.553, 23.351], [5.257, 3.901, 19.812], [-0.329, 2.885, 18.479], [7.164, 8.111, 18.483], [4.954, 0.27, 16.785], [5.678, 7.158, 17.16], [6.982, 3.026, 19.095], [8.502, 4.362, 19.802], [7.036, 3.068, 21.586], [3.533, 5.592, 21.396], [0.036, 5.584, 21.398], [0.372, 8.452, 17.103], [0.035, 3.058, 21.589], [3.532, 6.843, 22.982], [5.28, 0.303, 23.348], [1.782, 9.428, 21.873], [-0.084, 0.572, 17.441], [0.033, 8.308, 21.58], [1.786, 5.551, 23.352], [5.285, 4.184, 21.877], [3.399, 3.107, 18.008], [3.673, 1.87, 19.466], [9.318, 7.052, 14.877], [5.283, 9.432, 21.879], [8.787, 4.182, 21.88], [7.1, 10.147, 19.124], [6.722, 7.119, 15.424], [1.722, 4.338, 19.883], [0.017, 4.73, 19.049], [9.27, 10.38, 15.141], [1.781, 2.74, 23.409], [1.617, 8.528, 14.812], [3.534, 3.066, 21.592], [7.431, 1.748, 14.799], [5.703, 1.391, 18.972], [3.577, 8.705, 19.031], [4.814, 7.032, 19.088], [8.782, 0.301, 23.347], [3.534, 8.315, 21.594], [0.032, 0.334, 21.395], [4.404, 5.72, 16.64], [3.511, 0.224, 18.248], [7.032, 5.594, 21.399], [8.271, 1.408, 19.208], [7.534, 6.406, 19.443], [8.784, 2.743, 23.406], [5.281, 5.553, 23.351], [4.929, 10.091, 14.885], [7.034, 1.597, 22.976], [-0.157, 1.031, 19.396], [7.032, 8.315, 21.592], [1.782, 0.298, 23.345], [3.532, 1.593, 22.977], [0.604, 9.98, 15.748], [1.637, 9.497, 19.79], [6.804, 5.476, 17.962], [3.964, 1.431, 13.964], [6.633, 2.682, 11.483], [3.45, 5.274, 18.778], [9.869, 2.682, 15.575], [1.01, 4.916, 17.322], [6.951, -0.013, 17.101], [5.306, 9.482, 19.853], [7.318, 2.952, 17.187], [3.192, 8.272, 13.249], [9.516, 6.608, 19.046], [4.672, 2.042, 15.961], [2.607, 0.135, 12.781], [1.697, 1.669, 19.451], [8.896, 3.042, 13.606], [1.416, 2.539, 17.017], [5.832, 4.051, 15.71], [7.771, 4.905, 14.387], [1.962, 0.926, 15.509], [7.226, 9.997, 13.963], [0.82, 6.442, 15.514]]}, "run_times": ["melt and quench of 2 cells with the learned potential PET-MAD, 64 runs (164 atoms): 2,066 to 4,894 s each on 4 vCPUs (AMD EPYC, Intel Xeon).", "r²SCAN relaxation in VASP, 127 runs (164 atoms): 2,316 to 6,812 s each on 16 vCPUs (AMD EPYC, Intel Xeon).", "HSE06 single point in VASP, 4 runs (164 atoms): 1,960 to 2,099 s each on 16 vCPUs (AMD EPYC)."]}